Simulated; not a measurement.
{"material": "amorphous Sb₁₂Ge₇Se₈₁", "nominal_atomic_percent": {"Ge": 7.0, "Sb": 12.0, "Se": 81.0}, "how_its_cells_were_made": "A learned potential (a NEP) cooled 6 melts of about 100 atoms (starting temperature 1200 K) at 0.7 K/ps, under 0.3 GPa, and another, PET-MAD, annealed them. VASP, in r²SCAN+rVV10 without spin, then relaxed each glass's atoms and volume at 0 K. The melts were cooled under a load, which was chosen to bring six trial glasses near their measured densities. So fast a quench leaves more disorder than a real glass has, and the composition may really crystallise or unmix.", "cell": "Number 4 of 6. One cell's values scatter about the glass's.", "atoms_in_the_cell": {"Ge": 7, "Sb": 12, "Se": 81}, "structure": {"method": "A learned potential's quench, last relaxed in r²SCAN+rVV10 by our DFT code.", "cubic_cell_side_angstrom": 14.654, "positions_angstrom": {"Ge": [[6.74, 3.65, 5.57], [13.89, 1.49, 14.57], [2.49, 10.03, 12.58], [0.28, 5.05, 8.37], [4.12, 4.4, 13.42], [11.15, 0.27, 5.93], [11.48, 2.59, 12.98]], "Sb": [[2.61, 8.03, 8.54], [6.89, 13.33, 11.03], [4.76, 4.38, 2.98], [4.49, 0.45, 6.66], [2.54, 1.4, 0.38], [1.63, 10.83, 5.89], [2.37, 8.15, 1.07], [7.02, 5.78, 14.25], [1.01, 14.43, 7.72], [1.22, 12.0, 0.75], [11.43, 14.44, 9.28], [14.35, 2.63, 10.63]], "Se": [[12.99, 6.01, 7.39], [2.2, 12.08, 8.08], [5.07, 7.73, 9.46], [2.17, 3.97, 14.63], [10.17, 5.67, 10.29], [12.45, 8.18, 12.14], [10.53, 5.68, 12.6], [6.15, 4.34, 10.63], [3.95, 3.65, 11.18], [9.36, 9.48, 1.56], [1.61, 7.87, 12.02], [6.27, 2.17, 7.38], [8.99, 7.78, 10.1], [9.7, 8.22, 7.93], [0.68, 9.82, 2.09], [4.3, 13.31, 13.54], [7.23, 14.35, 1.04], [9.41, 3.71, 13.33], [0.01, 5.28, 10.69], [11.61, 11.04, 10.04], [5.07, 13.42, 1.11], [10.96, 1.8, 7.71], [4.04, 8.15, 3.12], [6.07, 10.22, 11.96], [11.29, 12.89, 7.11], [7.06, 9.8, 6.05], [2.85, 12.62, 4.27], [7.88, 13.26, 7.47], [0.3, 1.54, 1.99], [11.68, 2.63, 10.63], [5.56, 12.95, 7.8], [6.89, 2.89, 3.33], [7.94, 7.65, 6.43], [14.15, 13.36, 4.64], [13.84, 11.18, 9.15], [7.45, 10.9, 10.2], [14.38, 7.84, 13.43], [13.19, 7.35, 4.22], [3.98, 10.63, 10.81], [8.45, 12.74, 14.48], [6.19, 8.42, 2.26], [10.54, 2.9, 2.04], [0.54, 4.51, 3.15], [2.36, 5.69, 7.47], [8.79, 11.34, 2.88], [3.54, 9.17, 6.36], [0.79, 6.81, 3.8], [11.55, 3.82, 3.94], [13.32, 12.69, 1.01], [11.81, 10.44, 12.29], [14.13, 14.31, 9.81], [5.23, 5.46, 5.3], [9.93, 5.34, 4.71], [6.03, 3.37, 14.42], [10.32, 0.56, 2.42], [4.36, 0.81, 12.65], [14.45, 2.76, 8.02], [13.59, 9.63, 7.41], [12.87, 12.02, 3.21], [9.24, 0.35, 4.48], [0.69, 11.49, 12.88], [12.16, 7.21, 2.11], [5.84, 5.65, 8.73], [0.89, 0.45, 13.25], [1.48, 3.29, 4.91], [13.14, 0.82, 4.74], [3.03, 0.87, 8.87], [3.37, 2.27, 3.92], [8.94, 10.93, 5.19], [13.38, 3.72, 13.8], [9.03, 13.76, 12.46], [4.67, 6.7, 13.64], [5.92, 14.38, 4.13], [7.16, 6.28, 2.19], [5.18, 12.25, 4.36], [8.27, 0.1, 9.29], [3.81, 10.04, 14.56], [11.79, 0.48, 14.03], [11.7, 9.36, 1.3], [8.83, 4.35, 6.52], [13.22, 7.78, 8.89]]}}, "density": {"method": "The volume that VASP's r²SCAN+rVV10 gave after the learned potential's quench.", "known_error": "It was about 4% under the measured density in 32 chalcogenide glasses and films.", "g_per_cm3": 4.41}, "thermal_conductivity": {"method": "Calculated by the harmonic theory of Allen and Feldman, in r²SCAN+rVV10 without spin, by our plane-wave PAW DFT code. That relaxed the cell's atoms again at its volume, to 0.003 eV/Å, and found its force constants by perturbation theory, at 300 eV and Γ. They were interpolated to 4×4×4 wavevectors. The long-ranged forces of the Born charges are left out in this cell, where the filled and empty levels at that k-point, which may be a defect's, lie within 0.5 eV, and the levels there are smeared by 0.05 eV. A mode's diffusivity sums its couplings to the others by the heat flux, and we gave that sum's delta function a Gaussian's standard deviation of 0.34 meV, which is four spacings of the lower half of the modes. The modes have Bose–Einstein statistics, and the structure is frozen at every temperature. Anharmonicity, the long free paths of sound waves, any electrons' heat and a film's interfaces are left out.", "known_error": "It usually reads low, and it failed its check on changes. For about 35 chalcogenide glasses and films at room temperature, it gave a median of about 0.75 of the measured value, and 0.6 to 1.15 for eight in ten. Most bulk selenides read about 0.7, as did Ge₂Sb₂Te₅, the best-measured film, while one laboratory's films and two Te-rich glasses mostly read high. It followed the changes among bulk Ge–Ga–Se glasses, but among like tellurides it did worse than assuming none. Other temperatures are unchecked, and many such glasses soften or crystallise below 600 K.", "at_300_k_w_per_m_k": 0.121, "along_x_y_and_z_at_300_k_w_per_m_k": [0.121, 0.122, 0.118], "by_temperature_w_per_m_k": {"100 K": 0.113, "150 K": 0.117, "200 K": 0.119, "250 K": 0.12, "300 K": 0.121, "400 K": 0.121, "500 K": 0.121, "600 K": 0.121}}, "run_times": ["r²SCAN+rVV10 relaxation, perturbation theory and Allen–Feldman sums in our DFT code (100 atoms): 1,125 s on 16 vCPUs (AMD EPYC)."]}